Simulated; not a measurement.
{"series": "Core levels after adsorption of compounds of Ti on bare Ge(100), with buckled dimers (p(2×2))", "what_changes": "the ligands", "about": "These values are gathered from the members' own records, and the series may have further members that aren't given here. A pair of members is compared in the methods that have both. The methods disagree on it if two put it in opposite orders, each by more than any stated margin, and it's otherwise too close to tell if one is within that margin. Signs are counted likewise. A percentage is null where the mean size is within the margin. Agreement between methods doesn't show that they're right.", "quantities": [{"quantity": "Ti 2p3/2 binding energy from the clean face's vacuum level, in eV", "methods_and_checks": ["Plane-wave PAW DFT in VASP 6.6.1, as the difference of total energies with and without a core hole, corrected on a surface for the hole's periodic images. Each functional takes the same structure, which r²SCAN+rVV10 in our DFT code relaxed, mostly from a learned potential's proposal. Each element's binding energies are tied to one measured line, so the functionals' agreement on their size shows little, and it's their changes between members that test them. The runs have a frozen core, and on our test molecules r²SCAN's 2p shifts of Al, Si, P and S were on average 6 to 7% larger than all-electron PySCF's, by up to 0.6 eV, and some metals' were off by as large a share or more. A small shift whose initial- and final-state parts nearly cancel can be off by a larger one. A member with unlike atoms of an element gives the sort that its note names. Unless the quantity names an element, that atom can be of another element from one member to the next, as the one that binds comes first. Outside metals each face has its own zero, its vacuum level, so a change of binding energy between faces includes that of their potentials, and spectra wouldn't show it as it stands. Members can differ in their site and coverage, and their own records have the known errors."], "members": [{"member": "TiCl4", "note": "2p3/2 of Ti in TiCl4, bonded to 4 Cl, and to Ge of the surface; its own record has a doubt; its sort is unchecked against measurements. Its energy was slow to settle, probably as electrons drifted into a level that the hole pulls down, so every functional's value may include some or all of that transfer.", "r²SCAN": 460.94, "HSE06": 460.75, "PBEsol": 460.68}, {"member": "Ti(NMe2)4", "note": "2p3/2 of Ti in Ti(NMe2)4, bonded to 4 N, and to Ge of the surface; its own record has a doubt; its sort is unchecked against measurements. Its energy was slow to settle, probably as electrons drifted into a level that the hole pulls down, so every functional's value may include some or all of that transfer.", "HSE06": 460.44, "PBEsol": 460.25}]}, {"quantity": "shift of the named atom's line from the free molecule's, in eV", "methods_and_checks": ["Plane-wave PAW DFT in VASP 6.6.1, as the difference of total energies with and without a core hole, corrected on a surface for the hole's periodic images. Each functional takes the same structure, which r²SCAN+rVV10 in our DFT code relaxed, mostly from a learned potential's proposal. Each element's binding energies are tied to one measured line, so the functionals' agreement on their size shows little, and it's their changes between members that test them. The runs have a frozen core, and on our test molecules r²SCAN's 2p shifts of Al, Si, P and S were on average 6 to 7% larger than all-electron PySCF's, by up to 0.6 eV, and some metals' were off by as large a share or more. A small shift whose initial- and final-state parts nearly cancel can be off by a larger one. A member with unlike atoms of an element gives the sort that its note names. Unless the quantity names an element, that atom can be of another element from one member to the next, as the one that binds comes first. Outside metals each face has its own zero, its vacuum level, so a change of binding energy between faces includes that of their potentials, and spectra wouldn't show it as it stands. Members can differ in their site and coverage, and their own records have the known errors."], "members": [{"member": "TiCl4", "note": "2p3/2 of Ti in TiCl4, bonded to 4 Cl, and to Ge of the surface; counted from free TiCl4's Ti bonded to 4 Cl; its own record has a doubt; its sort is unchecked against measurements. Its energy was slow to settle, probably as electrons drifted into a level that the hole pulls down, so every functional's value may include some or all of that transfer.", "r²SCAN": -4.02, "HSE06": -4.21, "PBEsol": -3.87}, {"member": "Ti(NMe2)4", "note": "2p3/2 of Ti in Ti(NMe2)4, bonded to 4 N, and to Ge of the surface; counted from free Ti(NMe2)4's Ti bonded to 4 N; its own record has a doubt; its sort is unchecked against measurements. Its energy was slow to settle, probably as electrons drifted into a level that the hole pulls down, so every functional's value may include some or all of that transfer.", "HSE06": -0.12, "PBEsol": -0.06}]}, {"quantity": "shift from the substrate's own line, of a surface atom that the species has changed, in eV", "methods_and_checks": ["Plane-wave PAW DFT in VASP 6.6.1, as the difference of total energies with and without a core hole, corrected on a surface for the hole's periodic images. Each functional takes the same structure, which r²SCAN+rVV10 in our DFT code relaxed, mostly from a learned potential's proposal. Each element's binding energies are tied to one measured line, so the functionals' agreement on their size shows little, and it's their changes between members that test them. The runs have a frozen core, and on our test molecules r²SCAN's 2p shifts of Al, Si, P and S were on average 6 to 7% larger than all-electron PySCF's, by up to 0.6 eV, and some metals' were off by as large a share or more. A small shift whose initial- and final-state parts nearly cancel can be off by a larger one. A member with unlike atoms of an element gives the sort that its note names. Unless the quantity names an element, that atom can be of another element from one member to the next, as the one that binds comes first. Outside metals each face has its own zero, its vacuum level, so a change of binding energy between faces includes that of their potentials, and spectra wouldn't show it as it stands. Members can differ in their site and coverage, and their own records have the known errors."], "members": [{"member": "TiCl4", "note": "3d5/2 of surface Ge bonded to 3 Ge, and to Cl of the species; its sort is unchecked against measurements", "r²SCAN": 0.44, "HSE06": 0.5, "PBEsol": 0.39}, {"member": "Ti(NMe2)4", "note": "3d5/2 of surface Ge bonded to 3 Ge, and to N of the species; its sort is unchecked against measurements", "r²SCAN": 0.15, "HSE06": 0.18, "PBEsol": 0.1}], "agreement": {"margin": 0.1, "all methods": {"on_each_member's_sign": {"agree": 1, "disagree": 0, "too_close_to_tell": 1}, "on_each_pair's_order": {"agree": 1, "disagree": 0}}, "HSE06 against r²SCAN": {"on_each_member's_sign": {"agree": 2, "disagree": 0}, "on_each_pair's_order": {"agree": 1, "disagree": 0}, "mean_difference": 0.045, "mean_absolute_difference_as_percent_of_the_mean_size": 15.3, "mean_absolute_difference_in_changes_between_members_as_percent_of_their_mean_size": 10.3}, "PBEsol against r²SCAN": {"on_each_member's_sign": {"agree": 1, "disagree": 0, "too_close_to_tell": 1}, "on_each_pair's_order": {"agree": 1, "disagree": 0}, "mean_difference": -0.05, "mean_absolute_difference_as_percent_of_the_mean_size": 16.9, "mean_absolute_difference_in_changes_between_members_as_percent_of_their_mean_size": 0.0}}}]}